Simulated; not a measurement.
{"formula": "Pb2ZrTiO6", "space_group": "R3m", "property": "a dopant's or impurity's charge states, levels and formation energy", "of": {"defect": "interstitial Pt"}, "series": ["Guests between the atoms in Pb2ZrTiO6 (R3m)", "Pt between the atoms in different crystals"], "results": {"r²SCAN": {"method": {"name": "r²SCAN supercell at one k-point, searched from several starting structures in PBEsol, corrected for its size, and set against HSE06's band edges, with the energies of the states that are stable or nearly so from a larger supercell of 130 atoms", "program": "VASP 6.6.1 for the supercells and the alignment of the band edges, and our DFT code for the host's permittivities, gap in HSE06 and competing phases, with our own scripts for the search, the relaxations and the size correction", "known_error": "As it's run here, against 10 measured levels of interstitials (all in Si or Ge), this method was 0.08 eV off on average, or 7% of the gap (18% at worst), where guessing mid-gap is 27% off. Any that it didn't find in the gap (2) count as at its edge. That passed our mark. As it's run here, against 33 measured levels of 4d and 5d metals on a site (21 in Si or Ge), this method was 0.18 eV off on average, or 14% of the gap (35% at worst), and mostly too high, where guessing mid-gap is 26% off. Any that it didn't find in the gap (5) count as at its edge. That passed our mark. The tests of the method as it's run here weren't blind: the calculation, and our rules for which values count, were refined after results on those cases had been seen, though nothing was fitted to them. Formation energies were checked only for 8 interstitial 3d metals in Si, and were 0.43 eV (16%) from measured ones on average, and mostly too low.", "formation_energies": "They are VASP's, all lowered by 0.11 eV, which is our DFT code's difference from it on single points at a charge of +2, each with its own elements. That is because VASP's PAW files here are lighter. At a charge of +5 the shifted energy still lies about 0.13 eV above our DFT code's."}, "values": {"host_band_gap_in_HSE06_eV": 3.88, "stable_charges": [5, 4, 3, 2, 1], "further_charges_may_be_stable": true, "transition_levels": [{"charges": "+5/+4", "above_valence_band_eV": 0.18, "below_conduction_band_eV": 3.7}, {"charges": "+4/+3", "above_valence_band_eV": 1.12, "below_conduction_band_eV": 2.76}, {"charges": "+3/+2", "above_valence_band_eV": 1.14, "below_conduction_band_eV": 2.74}, {"charges": "+2/+1", "above_valence_band_eV": null, "below_conduction_band_eV": null}], "formation_energy_with_fermi_level_at_valence_band_top_eV": {"+5": -3.68, "+4": -3.5, "+3": -2.38, "+2": -1.24, "+1": null}, "formation_energy_with_fermi_level_in_mid_gap_eV": 2.64, "growth_for_these_energies": {"favours_the_defect": "most", "chemical_potentials_from_elements_at_0_K_eV": {"Pt": 0.0}, "in_equilibrium_with": ["elemental Pt"]}, "unpaired_electrons": {"+5": 1, "+4": 0, "+3": 1, "+2": 0, "+1": 1}}, "bader_charges": {"method": "Bader's partition of r²SCAN's density in our DFT code, on VASP's structures and spins, in units of e. They are usually much smaller than formal charges.", "by_the_cell's_charge": {"+5": {"guest": 1.0, "nearest_neighbours": [{"element": "O", "count": 4, "mean_charge": -1.1, "in_the_perfect_crystal": -1.3}]}, "+4": {"guest": 0.91, "nearest_neighbours": [{"element": "O", "count": 4, "mean_charge": -1.16, "in_the_perfect_crystal": -1.3}]}, "+3": {"guest": 0.85, "nearest_neighbours": [{"element": "O", "count": 4, "mean_charge": -1.17, "in_the_perfect_crystal": -1.3}]}, "+2": {"guest": 0.72, "nearest_neighbours": [{"element": "O", "count": 4, "mean_charge": -1.18, "in_the_perfect_crystal": -1.3}]}}}, "second_code": {"method": "Our DFT code repeated the stable states in r²SCAN as single points on VASP's structures and spins, with its own PAW files and its own energies of the elements. It then searched each for a lower electronic state, with the spin free and the atoms held. The structures, the band edges, any change in a larger supercell and any hydrogen-like estimate are taken from the first calculation, so those aren't checked. For a localised carrier only the closed shell at its structure was repeated, since its energy is taken from that.", "levels_above_valence_band": {"(+5/+4)": {"VASP_eV": 0.18, "dft_eV": 0.22, "difference_as_percent_of_the_gap": 1.1}, "(+4/+3)": {"VASP_eV": 1.12, "dft_eV": 1.18, "difference_as_percent_of_the_gap": 1.4}, "(+3/+2)": {"VASP_eV": 1.14, "dft_eV": 1.18, "difference_as_percent_of_the_gap": 1.0}}, "formation_energy_from_the_elements_in_mid_gap": {"VASP_eV": 2.75, "dft_eV": 2.64, "difference_as_percent": -3.9}, "search_by_charge": {"+5": "It found no state more than 0.05 eV lower.", "+4": "It found no state more than 0.05 eV lower.", "+3": "It found no state more than 0.05 eV lower.", "+2": "It found no state more than 0.05 eV lower."}}, "g0w0": {"method": "Our DFT code ran G₀W₀ from r²SCAN, without spin–orbit coupling, on the host's own cell, with a k-mesh of 4×4×4, and on the defect's closed shells, with the supercell's 60 sites and one k-point. A closed shell's quasiparticle gives the level with the atoms held, and our own code corrects that for the cell's size, taking its charge as a point. VASP's energy of the relaxation that follows is added where an electron leaves, and subtracted where one arrives. A level that takes several electrons at once is the mean of its steps. These levels weren't converged in the cell's size or checked against measurements, and a d or f level can depend strongly on the functional from which G₀W₀ starts.", "host's_gap_eV": 4.11, "levels": {"(+5/+4)": {"r²SCAN's_level_as_percent_of_HSE06's_gap": 5, "G₀W₀'s_level_above_its_valence_band_eV": 0.12, "as_percent_of_its_gap": 3, "steps": [{"from_charge": 4, "to_charge": 5, "G₀W₀'s_level_with_the_atoms_held_eV": -0.13, "r²SCAN's_relaxation_energy_eV": 0.15, "change_in_a_larger_supercell_eV": 0.1}]}, "(+4/+3)": {"r²SCAN's_level_as_percent_of_HSE06's_gap": 29, "G₀W₀'s_level_above_its_valence_band_eV": 1.16, "as_percent_of_its_gap": 28, "steps": [{"from_charge": 4, "to_charge": 3, "G₀W₀'s_level_with_the_atoms_held_eV": 1.76, "r²SCAN's_relaxation_energy_eV": 0.49, "change_in_a_larger_supercell_eV": -0.11}]}, "(+3/+2)": {"r²SCAN's_level_as_percent_of_HSE06's_gap": 29, "G₀W₀'s_level_above_its_valence_band_eV": 1.07, "as_percent_of_its_gap": 26, "steps": [{"from_charge": 2, "to_charge": 3, "G₀W₀'s_level_with_the_atoms_held_eV": 0.57, "r²SCAN's_relaxation_energy_eV": 0.54, "change_in_a_larger_supercell_eV": -0.04}]}}}}, "HSE06": {"method": {"name": "HSE06 supercell at one k-point, with the atoms relaxed from where r²SCAN left them after a search in PBEsol, and also from where the other hybrid did, and corrected for its size, with r²SCAN's changes of energy in a larger supercell of 130 atoms", "program": "Our DFT code, after the semilocal runs in VASP 6.6.1, with our own scripts for the search, the relaxations and the size correction", "known_error": "As it's run here, against 9 measured levels of interstitials (all in Si or Ge), this method was 0.13 eV off on average, or 12% of the gap (28% at worst), where guessing mid-gap is 26% off. Any that it didn't find in the gap (2) count as at its edge. That missed our pass mark, since it lacked over a fifth of the levels. It gave no value for 1 more. As it's run here, against 33 measured levels of 4d and 5d metals on a site (21 in Si or Ge), this method was 0.12 eV off on average, or 10% of the gap (32% at worst), and mostly too high, where guessing mid-gap is 26% off. Any that it didn't find in the gap (6) count as at its edge. That passed our mark. The tests of the method as it's run here weren't blind: the calculation, and our rules for which values count, were refined after results on those cases had been seen, though nothing was fitted to them."}, "values": {"host_band_gap_eV": 3.92, "stable_charges": [4, 3, 2, 1, 0], "further_charges_may_be_stable": true, "transition_levels": [{"charges": "+4/+3", "above_valence_band_eV": 1.11, "below_conduction_band_eV": 2.81}, {"charges": "+3/+2", "above_valence_band_eV": 1.14, "below_conduction_band_eV": 2.78}, {"charges": "+2/+1", "above_valence_band_eV": 2.98, "below_conduction_band_eV": 0.94}, {"charges": "+1/0", "above_valence_band_eV": null, "below_conduction_band_eV": null}], "capture_of_a_carrier": {"charge_before": 3, "captures": "electron", "zero_phonon_line_eV": 2.78, "relaxation_energy_eV": 0.6, "mean_phonon_energy_meV": 44, "huang_rhys_factor": null, "classical_barrier_to_nonradiative_capture_eV": 2.0, "emission_peak_if_radiative_eV": 2.19, "emission_width_at_300_K_eV": 0.46}}}, "DD-RSH-CAM": {"method": {"name": "DD-RSH-CAM supercell at one k-point, with the atoms relaxed from where r²SCAN left them after a search in PBEsol, and also from where the other hybrid did, and corrected for its size, with r²SCAN's changes of energy in a larger supercell of 130 atoms", "program": "Our DFT code, after the semilocal runs in VASP 6.6.1, with our own scripts for the search, the relaxations and the size correction", "known_error": "As it's run here, against 9 measured levels of interstitials (all in Si or Ge), this method was 0.23 eV off on average, or 20% of the gap (54% at worst), and mostly too high, where guessing mid-gap is 26% off. Any that it didn't find in the gap (2) count as at its edge. That missed our pass mark, since it lacked over a fifth of the levels. It gave no value for 1 more. As it's run here, against 31 measured levels of 4d and 5d metals on a site (21 in Si or Ge), this method was 0.17 eV off on average, or 13% of the gap (32% at worst), and mostly too high, where guessing mid-gap is 25% off. Any that it didn't find in the gap (6) count as at its edge. That passed our mark. It gave no value for 2 more. The tests of the method as it's run here weren't blind: the calculation, and our rules for which values count, were refined after results on those cases had been seen, though nothing was fitted to them."}, "values": {"host_band_gap_eV": 4.42, "stable_charges": [5, 4, 3, 2, 1, 0], "further_charges_may_be_stable": true, "transition_levels": [{"charges": "+5/+4", "above_valence_band_eV": 0.21, "below_conduction_band_eV": 4.21}, {"charges": "+4/+3", "above_valence_band_eV": 1.26, "below_conduction_band_eV": 3.15}, {"charges": "+3/+2", "above_valence_band_eV": 1.48, "below_conduction_band_eV": 2.94}, {"charges": "+2/+1", "above_valence_band_eV": 3.22, "below_conduction_band_eV": 1.2}, {"charges": "+1/0", "above_valence_band_eV": null, "below_conduction_band_eV": null}], "capture_of_a_carrier": {"charge_before": 3, "captures": "electron", "zero_phonon_line_eV": 2.94, "relaxation_energy_eV": 0.63, "mean_phonon_energy_meV": 48, "huang_rhys_factor": null, "classical_barrier_to_nonradiative_capture_eV": 2.12, "emission_peak_if_radiative_eV": 2.31, "emission_width_at_300_K_eV": 0.48}}}}, "formation_energy_from_the_elements_in_mid_gap": {"about": "The guest comes from its element at 0 K, and any atom that it replaces returns to its own, so no compound limits their chemical potentials. The Fermi level is in the middle of HSE06's gap, and each method has its own lowest charge there. The elements have r²SCAN's structures and magnetic orders in each method, but for weak moments and moves worth under 0.05 eV, and any change that r²SCAN found in a larger supercell is added in each. Unless it's noted otherwise, the r²SCAN and rev-vdW-DF2 values are VASP's, shifted by our DFT code's difference from it on single points in r²SCAN. The HSE06 value comes from the same code and supercells as its levels, with no dispersion forces. The rev-vdW-DF2 value comes from single points in VASP on r²SCAN's structures and spins, at each charge within 0.5 eV of the lowest in r²SCAN. HSE06's and rev-vdW-DF2's formation energies haven't been checked against measurements. HSE06's value rests on elemental Pt, and a hybrid is poorly suited to a metal with partly filled d bands.", "r²SCAN": {"program": "VASP, shifted towards our DFT code", "charge": 2, "energy_eV": 2.64}, "HSE06": {"program": "our DFT code", "charge": 2, "energy_eV": 2.42, "by_charge_with_fermi_level_at_valence_band_top_eV": {"+4": -3.74, "+3": -2.63, "+2": -1.49, "+1": 1.49}}, "rev-vdW-DF2": {"program": "VASP, shifted towards our DFT code", "charge": 2, "energy_eV": 2.81}, "agreement": {"on_the_sign": "they agree", "spread_eV": 0.39, "spread_as_percent_of_the_mean_size": 15}}, "explaining_quantities": {"about": "These are for the first supercell, and the charges that came out stable, except those whose energy is only an estimate. Each functional relaxes from the last one's structure, and stops once it's predicted to gain under 8 meV more (16 in r²SCAN, after its first step), so distances may be a few hundredths of an Å off its own minimum, or still the last one's. One k-point can split bonds that should be equal, by as much as 6% for a soft centre in a narrow gap, and so a splitting of that size doesn't show a real distortion. A guest's move off its site may be false too. Orbitals are Kohn–Sham ones at the supercell's one k-point, which misses the band edges, and count from that functional's own valence-band top with no correction for the cell's charge, so they aren't transition levels. The nearest atoms needn't all be bonded.", "host_band_edges_on_r²SCAN's_structure_with_the_mean_potentials_aligned": {"r²SCAN": {"valence_band_top_eV": 0.0, "conduction_band_bottom_eV": 2.99}, "HSE06": {"valence_band_top_eV": -0.43, "conduction_band_bottom_eV": 3.45}}, "host_static_permittivity_in_r²SCAN_principal_values": [30.0, 177.4, 177.4], "r²SCAN": {"moments_and_shares": "within VASP's atomic spheres", "by_charge": {"+5": {"nearest_atoms_Å": {"O": [1.96, 1.99, 2.04, 2.05]}, "largest_move_of_a_host_atom_Å": 0.83, "the_cell's_moment_μB": 1, "moment_on_the_guest_μB": 0.19, "highest_filled_orbital": {"eV": -0.29, "percent_on_the_guest": 0}, "lowest_empty_orbital": {"eV": 0.03, "percent_on_the_guest": 24}}, "+4": {"nearest_atoms_Å": {"O": [2.02, 2.04, 2.05, 2.05]}, "largest_move_of_a_host_atom_Å": 0.79, "the_cell's_moment_μB": 0, "highest_filled_orbital": {"eV": -0.14, "percent_on_the_guest": 7}, "lowest_empty_orbital": {"eV": 1.1, "percent_on_the_guest": 26}}, "+3": {"nearest_atoms_Å": {"O": [2.04, 2.04, 2.05, 2.05]}, "largest_move_of_a_host_atom_Å": 0.77, "the_cell's_moment_μB": 1, "moment_on_the_guest_μB": 0.3, "highest_filled_orbital": {"eV": 0.63, "percent_on_the_guest": 25}, "lowest_empty_orbital": {"eV": 1.04, "percent_on_the_guest": 31}}, "+2": {"nearest_atoms_Å": {"O": [2.04, 2.05, 2.05, 2.05]}, "largest_move_of_a_host_atom_Å": 0.88, "the_cell's_moment_μB": 0, "highest_filled_orbital": {"eV": 0.65, "percent_on_the_guest": 31}, "lowest_empty_orbital": {"eV": 2.99, "percent_on_the_guest": 3}}, "+1": {"is_settled": false, "nearest_atoms_Å": {"O": [2.17, 2.19, 2.21, 2.23], "Pb": [2.67, 2.7]}, "largest_move_of_a_host_atom_Å": 0.87, "percent_of_the_trapped_carrier_on_the_guest": 54}}}, "HSE06": {"moments_and_shares": "Hirshfeld's and Voronoi's, in our DFT code", "by_charge": {"+4": {"nearest_atoms_Å": {"O": [2.01, 2.02, 2.02, 2.02]}, "largest_move_of_a_host_atom_Å": 0.82, "the_cell's_moment_μB": 0, "highest_filled_orbital": {"eV": -0.12, "percent_on_the_guest": 4}, "lowest_empty_orbital": {"eV": 1.8, "percent_on_the_guest": 23}}, "+3": {"nearest_atoms_Å": {"O": [2.03, 2.03, 2.03, 2.03]}, "largest_move_of_a_host_atom_Å": 0.78, "the_cell's_moment_μB": 1, "moment_on_the_guest_μB": 0.32, "highest_filled_orbital": {"eV": 0.75, "percent_on_the_guest": 21}, "lowest_empty_orbital": {"eV": 1.75, "percent_on_the_guest": 28}}, "+2": {"nearest_atoms_Å": {"O": [2.03, 2.03, 2.03, 2.03]}, "largest_move_of_a_host_atom_Å": 0.92, "the_cell's_moment_μB": 0, "highest_filled_orbital": {"eV": 0.78, "percent_on_the_guest": 26}, "lowest_empty_orbital": {"eV": 3.95, "percent_on_the_guest": 1}}, "+1": {"nearest_atoms_Å": {"O": [2.14, 2.16, 2.24, 2.25], "Pb": [2.67]}, "largest_move_of_a_host_atom_Å": 0.88, "the_cell's_moment_μB": 1, "moment_on_the_guest_μB": 0.62, "highest_filled_orbital": {"eV": 1.69, "percent_on_the_guest": 45}, "lowest_empty_orbital": {"eV": 3.92, "percent_on_the_guest": 20}}}}, "DD-RSH-CAM": {"moments_and_shares": "Hirshfeld's and Voronoi's, in our DFT code", "by_charge": {"+5": {"nearest_atoms_Å": {"O": [1.92, 1.98, 2.01, 2.01]}, "largest_move_of_a_host_atom_Å": 0.9, "the_cell's_moment_μB": 1, "moment_on_the_guest_μB": 0.17, "highest_filled_orbital": {"eV": -0.28, "percent_on_the_guest": 0}, "lowest_empty_orbital": {"eV": 1.79, "percent_on_the_guest": 16}}, "+4": {"nearest_atoms_Å": {"O": [2.01, 2.01, 2.02, 2.02]}, "largest_move_of_a_host_atom_Å": 0.82, "the_cell's_moment_μB": 0, "highest_filled_orbital": {"eV": -0.17, "percent_on_the_guest": 3}, "lowest_empty_orbital": {"eV": 2.22, "percent_on_the_guest": 23}}, "+3": {"nearest_atoms_Å": {"O": [2.02, 2.02, 2.02, 2.02]}, "largest_move_of_a_host_atom_Å": 0.79, "the_cell's_moment_μB": 1, "moment_on_the_guest_μB": 0.34, "highest_filled_orbital": {"eV": 0.8, "percent_on_the_guest": 20}, "lowest_empty_orbital": {"eV": 2.37, "percent_on_the_guest": 29}}, "+2": {"nearest_atoms_Å": {"O": [2.02, 2.02, 2.02, 2.02]}, "largest_move_of_a_host_atom_Å": 0.93, "the_cell's_moment_μB": 0, "highest_filled_orbital": {"eV": 0.86, "percent_on_the_guest": 26}, "lowest_empty_orbital": {"eV": 4.62, "percent_on_the_guest": 1}}, "+1": {"nearest_atoms_Å": {"O": [2.14, 2.15, 2.24, 2.24]}, "largest_move_of_a_host_atom_Å": 0.92, "the_cell's_moment_μB": 1, "moment_on_the_guest_μB": 0.65, "highest_filled_orbital": {"eV": 1.54, "percent_on_the_guest": 42}, "lowest_empty_orbital": {"eV": 4.62, "percent_on_the_guest": 4}}}}}, "structure": {"host": {"relaxed_in": "r²SCAN", "relaxed_by": "our DFT code", "cell": {"a": 5.734, "c": 14.243}, "sites": [["Pb", "3a", 0, 0, 0], ["Pb", "3a", 0, 0, 0.4975], ["Zr", "3a", 0, 0, 0.7297], ["Ti", "3a", 0, 0, 0.2297], ["O", "9b", 0.1667, 0.8333, 0.2936], ["O", "9b", 0.1768, 0.8232, 0.7988]], "starting_structure": "a calculated one from the Materials Project"}, "defect_in_r²SCAN": {"supercell_vectors_Å": [[5.734, -6.621, -4.748], [-2.867, 8.276, -4.748], [5.734, 6.621, 4.748]], "the_16_nearest_atoms_from_the_guest_by_charge_Å": {"+5": [["O", 1.42, 0.79, -1.09], ["O", -1.45, -0.8, 1.1], ["O", -1.51, 0.8, -1.11], ["O", 1.47, -0.83, 1.17], ["Pb", -0.42, -2.29, -1.23], ["Pb", -0.44, 1.86, 1.84], ["Zr", -0.06, 1.66, -2.41], ["Ti", 2.99, -0.06, 0.08], ["Zr", -0.01, -1.76, 2.5], ["Ti", -3.09, -0.1, 0.1], ["O", -2.81, 1.56, 1.26], ["O", -2.84, -1.66, -1.1], ["O", -0.27, 0.09, 3.51], ["O", -0.26, -3.33, 1.11], ["O", 2.96, -1.53, -1.24], ["O", 3.0, 1.64, 1.07]], "+4": [["O", 0.01, 1.59, 1.25], ["O", 1.49, -0.71, 1.2], ["O", 0.04, -1.6, -1.28], ["O", -1.44, 0.82, -1.21], ["Pb", -1.81, -1.1, 1.59], ["Pb", 1.85, 1.44, -1.28], ["Zr", 1.56, -2.49, 0.1], ["Ti", -1.48, -0.81, -2.43], ["Zr", -1.41, 2.66, 0.11], ["Ti", 1.52, 0.9, 2.52], ["O", 2.77, 1.79, 1.06], ["O", -0.04, -3.29, 1.13], ["O", 0.13, 3.24, -1.26], ["O", -2.8, -1.66, -1.36], ["O", 0.23, 0.02, 3.62], ["O", -0.09, 0.04, -3.65]], "+3": [["O", 1.42, -0.88, 1.17], ["O", 0.0, 1.71, 1.12], ["O", -1.38, 0.93, -1.19], ["O", 0.07, -1.7, -1.15], ["Pb", -1.83, -1.02, 1.68], ["Pb", 2.08, 1.14, -1.26], ["Zr", -1.39, -0.8, -2.39], ["Ti", -1.41, 2.65, 0.09], ["Ti", 1.61, -2.54, 0.1], ["Zr", 1.53, 0.89, 2.46], ["O", 2.82, -1.55, -1.22], ["O", -2.82, 1.7, 1.06], ["O", 2.95, 1.63, 1.01], ["O", -2.89, -1.62, -1.26], ["O", 0.15, -3.41, 1.06], ["O", -0.04, 3.36, -1.22]], "+2": [["O", 1.41, -0.9, 1.17], ["O", -0.02, 1.7, 1.14], ["O", 0.04, -1.71, -1.13], ["O", -1.42, 0.93, -1.16], ["Pb", 1.98, 1.14, -1.41], ["Pb", -1.86, -1.03, 1.69], ["Zr", -1.46, -0.82, -2.31], ["Ti", -1.46, 2.61, 0.15], ["Ti", 1.57, -2.56, 0.11], ["Zr", 1.48, 0.83, 2.49], ["O", 2.8, -1.64, -1.19], ["O", -2.85, 1.65, 1.13], ["O", -0.09, 3.35, -1.18], ["O", 0.05, -3.38, 1.1], ["O", 2.95, 1.66, 1.14], ["O", -2.93, -1.72, -1.19]], "+1, not settled": [["O", 1.51, -0.97, 1.22], ["O", -1.52, 0.95, -1.25], ["O", -0.04, 1.85, 1.21], ["O", 0.01, -1.84, -1.25], ["Pb", 1.95, 1.11, -1.45], ["Pb", -1.88, -1.04, 1.62], ["Zr", -1.46, -0.82, -2.32], ["Zr", 1.44, 0.83, 2.45], ["Ti", 1.52, -2.54, 0.08], ["Ti", -1.45, 2.58, 0.11], ["O", 2.77, -1.65, -1.22], ["O", -2.86, 1.63, 1.09], ["O", 2.93, 1.64, 1.11], ["O", 0.02, -3.38, 1.06], ["O", -0.12, 3.34, -1.23], ["O", -0.13, 0.05, 3.6]]}}}, "notes": {"on all the methods": ["Charges from +5 to +2 were calculated, and +1 only with a trapped electron, in a supercell of 60 atoms whose images lie 10.0 Å apart. There, at one mean-value k-point, away from Γ, VASP relaxed 134 defect structures with PBEsol, and then, with r²SCAN, the best at each charge that the defect held. A relaxation stops, often at its first step in the second functional, once it is predicted to gain under 4 meV more in the first or 8 meV in the second (16 after its first step), and that gain is counted. One that runs out of steps may have up to 50 meV left. The size correction (after Kumagai and Oba) uses a static permittivity of 30 to 177 by axis. Of the structures in PBEsol, 96 began from random places, at charges of +5, +4, +3 and +2, and five of these came to no usable end. An earlier best structure at each such charge was also relaxed further in PBEsol, towards a tolerance of 0.2 meV. Where PBEsol left other forms near the best there, the lowest few were relaxed in r²SCAN too. That stage, with its finds carried to nearby charges, lowered the first supercell's own state by 0.23 eV at +5 and 0.14 eV at +4. Since the first supercell's size can decide between close structures, four more of them, at charges of +5, +4, +3 and +2, were relaxed in r²SCAN in a larger one too. No clearly lower state came of that.", "Only its likeliest places and some random ones were calculated, so a lower one may have been missed.", "A guest that takes a host atom's site, and leaves that atom between the others, can count as this defect too, but the search often misses such forms. The values aren't compared with those of the two as separate defects, which may cost less.", "Only the nearest neighbours are listed, so longer bonds may be left out.", "Every value leaves out spin–orbit coupling, which in r²SCAN narrows the host's gap by 0.03 eV (1%). It is strong in the 5d shell of Pt, so any level or spin that involves that shell is less sure.", "The host was relaxed with its symmetry kept. On a coarser k-mesh that both codes took, VASP's gap with the supercell's PAW files differs from our DFT code's in HSE06 by −0.056 eV (−1.4%), and in DD-RSH-CAM by +0.013 eV (+0.3%). The conduction-band bottom is set by our DFT code's gap, so depths below it from VASP's cells would change by as much against VASP's own.", "DD-RSH-CAM's share of exact exchange comes from the electronic permittivity in r²SCAN, and wasn't made self-consistent. Fitted to the screening in the random-phase approximation on r²SCAN's bands, its inverse range is 1.40 Å⁻¹.", "The search can still miss a lower structure. In 91 settled defects of a random sample, twelve further random starting structures at each charge that they held lowered the least energy at some Fermi level by over 0.1 eV in 11, in r²SCAN's first supercell. The median of those falls was 0.4 eV (17% of the gap), and the largest 1.9 eV. Counting unstable charges too, 27 of 424 states fell by over 0.1 eV. This record's search had one more round than was tested there, and how often that still misses a structure wasn't measured.", "At a charge of +5 and +4, the search's last stage replaced its earlier state, for a gain of under 0.5 eV. That earlier state could still be the lower in a larger supercell or a hybrid.", "To scale any error here, 0.1 eV is 2.6% of this crystal's gap in HSE06. The tests and other runs of ours that the methods' notes cite mostly used earlier builds of the programs."], "on r²SCAN": ["Aligned by the mean electrostatic potential, HSE06's valence-band top lies 0.43 eV below r²SCAN's, and its conduction-band bottom 0.46 eV above r²SCAN's, whose gap is 2.99 eV with the supercell's settings. Unless it is said below, a deep level stays put while those edges move, so its depth changes by that edge's shift.", "With r²SCAN, VASP also relaxed the states that are stable or nearly so in a larger supercell, of 130 atoms whose images lie 12.8 Å apart, and corrected them likewise. That changed their energies by +0.21 eV at +5, +0.31 eV at +4, +0.20 eV at +3, +0.15 eV at +2 and +0.10 eV at +1 with the electron trapped. The results include those changes, while the structures and the relaxation that follows a capture are the first cell's. Any other charge takes the change of the nearest one that was repeated without a trapped carrier. Counting from the valence-band top, the first cell alone gave (+5/+4) at 0.08 eV; (+4/+2) at 1.21 eV; (+2/+1) at 2.86 eV; (+1/0) not settled. Not all of that is settled. A still larger cell might move (+5/+4), (+4/+3) and the formation energy by up to as much again, either way.", "It isn't known whether the defect can turn negative.", "At a charge of +4, it has 4 O at 2.02 to 2.05 Å, and one Pb atom has moved 0.8 Å away from it. At a charge of +3, with one unpaired electron and 32% of the atoms' spin on one Pt, it has 4 O at 2.04 Å, and one Pb atom has moved 0.8 Å away from it. At a charge of +5, with one unpaired electron and 57% of the atoms' spin on two O and one Pt, it has 4 O at 1.96 to 2.05 Å, and one Pb atom has moved 0.8 Å away from it. At a charge of +2, it has 4 O at 2.05 Å, and one Pb atom has moved 0.9 Å away from it. At a charge of +1 the defect has the localised electron. 54% of its orbital is on one Pt, with 35% in all on four O nearby. The Pt's 4 bonds to O, of 2.05 Å, lengthen by between 0.13 and 0.18 Å.", "Of that relaxation, 0.21 eV is the correction for the cell's size, mostly for the ions' polarisation beyond it. The motion and its forces are only those within the cell. By the forces that set off that motion, the phonons' mean energy is 44 meV. That makes the band 0.37 eV wide at half its height in the cold, and 0.45 eV at 300 K. The two states' parabolas cross 2.1 eV up, which is the classical barrier to capture without light. Any error in HSE06's gap passes into these energies. Stiff modes rule the phonons' mean energy, and far softer ones the atoms' motion, so that Huang–Rhys factor can't be trusted. This isn't the light of a transition within Pt's own d or f shells, which wasn't calculated. The electron is taken from its band's edge, though by this method it first traps itself in this crystal, by 0.39 eV, which would lower the zero-phonon line by as much. In our tests of an earlier version of this method in GaN, emission peaks were 0.15 to 0.9 eV too low, or 4 to 26% of its gap.", "At a charge of +4 and +2 at least one starting structure didn't settle, or moved atoms too far out for this cell, and is left out. Where Pt has a partly filled d or f shell, its levels are less sure, since r²SCAN misplaces such a shell. That near the valence-band top, and at so high a charge, (+5/+4) may not lie in the gap at all, given the error of the correction for the cell's size. At a charge of +5 the correction for the cell's size is 1.6 eV. It takes the charge as a point, and hasn't been tested here at so high a charge, so what rests on that state is less sure than usual.", "At a charge of +1 the electron settles deeply on Pt, whose empty levels r²SCAN may put far too low, so that charge's energy and levels aren't settled. Whether a charge more negative than +1 is stable isn't known, since that turns on an energy that this method can't give.", "These numbers aren't settled, and are only for information. With the Fermi level at the valence-band top, the formation energy came out at 1.57 eV at a charge of +1 and 5.45 eV or less at 0. A bound isn't a run's energy, but that of the next charge with a weakly bound carrier added. A localised carrier's energy is from an orbital of the distorted cell without it, and moves with its band edge from r²SCAN to HSE06. Counted from the valence-band top, the runs put the level (+2/+1) at 2.81 eV.", "With the Fermi level less than 0.88 eV above the valence-band top its energy is below zero, so it would form until it had pushed the Fermi level back.", "The size correction reaches 1.6 eV in the first supercell, so the energy at a charge of +5 is less sure. The level (+5/+4) lies inside r²SCAN's own valence band, and would leave the gap if it moved with that edge to HSE06's. The charge +3 is stable by only 0.01 eV, which is within this method's error, so it may not be stable at all. In such a compound of Pb and Ti, HSE06's gap may be too wide as well as too narrow, and the levels' depths err with it. The edges' error also passes into the formation energies of charged states, and of those with a shallow or localised carrier.", "The chemical potentials rest on energies at 0 K in r²SCAN, by our DFT code, of the elements, the host and any competing phases, each relaxed within its symmetry and searched for lower magnetic states in small cells. Those phases were picked from lists of known and predicted crystals by earlier calculations and learned potentials' estimates, so one may have been missed. Unmeasured cells that seem to be only the host with a little of the guest weren't counted."], "on HSE06": ["Our DFT code then relaxed the perfect cell and six of the defect's structures in HSE06, on the same lattice. The perfect cell's atoms moved by up to 0.04 Å, which gained 0.07 eV, and the defect's structures were given the same moves beforehand. The valence-band top and the gap of 3.92 eV are HSE06's by our DFT code for the crystal's own cell, whose atoms were relaxed likewise, but on a k-mesh and with its symmetry kept. That widened the gap by 0.04 eV.", "At each structure's end our DFT code searched for a lower electronic state, with the net spin free. The atoms were held in that search, so it can miss a state that is lower only once they have moved. For the states that count it found none more than 0.03 eV lower.", "At a charge of +5 the defect was also relaxed from the structure and spin that it has in DD-RSH-CAM, which gave no clearly lower state that it holds tightly.", "With r²SCAN, VASP also relaxed the states that are stable or nearly so in a larger supercell, of 130 atoms whose images lie 12.8 Å apart, and corrected them likewise. That changed their energies by +0.21 eV at +5, +0.31 eV at +4, +0.20 eV at +3, +0.15 eV at +2 and +0.10 eV at +1. HSE06 wasn't run in that cell, and its energies at those charges are given the same changes. A still larger cell might move a level by up to as much again, either way. Any other charge takes the change of the nearest one that was repeated without a trapped carrier. Where its own electron is spread and not trapped, that state takes the change of the one without it.", "As the Fermi level rises through the gap, the defect's charge goes from +4 to +3, then +2, then +1, then 0. (+4/+3) lies 1.11 eV above the valence-band top and 2.81 eV below the conduction-band bottom. (+3/+2) lies 1.14 eV above the valence-band top and 2.78 eV below the conduction-band bottom. (+2/+1) lies 2.98 eV above the valence-band top and 0.94 eV below the conduction-band bottom. (+1/0) isn't settled: at a charge of 0, a further electron may well be held like the one before it, but this method can't show by how much. It isn't known whether the defect can turn negative.", "Counting from the valence-band top, the study from r²SCAN's energies, in HSE06's gap of 3.88 eV on r²SCAN's structure, has (+5/+4) at 0.18 eV; (+4/+3) at 1.12 eV; (+3/+2) at 1.14 eV; (+2/+1) at 2.81 eV; (+1/0) not settled. That study's energy at a charge of +1 isn't plain r²SCAN's, whose self-interaction tends to spread a carrier. The trapped electron's energy is taken from its orbital, as calculated in the same structure without that carrier. Not all of that study's levels are settled.", "At a charge of +4, it has 4 O at 2.02 Å, and one Pb atom has moved 0.8 Å away from it. At a charge of +3, with one unpaired electron and 45% of the atoms' spin on one Pt and one Pb, it has 4 O at 2.03 Å, and one Pb atom has moved 0.8 Å away from it. At a charge of +2, it has 4 O at 2.03 Å, and one Pb atom has moved 0.9 Å away from it. At a charge of +1, with one unpaired electron and 58% of the atoms' spin on one Pt, it has 4 O at 2.14 to 2.25 Å, and one Pb atom has moved 0.9 Å away from it.", "The defect's own relaxation in HSE06 gained 0.15 eV at +5, 0.11 eV at +4, 0.08 eV at +3, 0.06 eV at +2 and 0.04 eV at +1. With self-interaction taken out, the study in r²SCAN traps an electron 1.07 eV from the conduction-band bottom, at a charge of +1. Methods can differ by half an eV or more on such a carrier, even on one structure.", "At a charge of +3 the defect can capture an electron from the conduction-band bottom, which frees 2.78 eV. The atoms then move, by 6.7 amu^½ Å in mass-weighted distance, and give 0.60 eV to phonons, so the emission peaks at 2.19 eV. Of that relaxation, 0.24 eV is the correction for the cell's size, mostly for the ions' polarisation beyond it. The motion and its forces are only those within the cell. By the forces that set off that motion, the phonons' mean energy is 44 meV. That makes the band 0.38 eV wide at half its height in the cold, and 0.46 eV at 300 K. The two states' parabolas cross 2.0 eV up, which is the classical barrier to capture without light. Any error in HSE06's gap passes into these energies. Stiff modes rule the phonons' mean energy, and far softer ones the atoms' motion, so that Huang–Rhys factor can't be trusted. This isn't the light of a transition within Pt's own d or f shells, which wasn't calculated. This hybrid's light, as it's calculated here, wasn't checked against measurement.", "At a charge of +4 and +2 at least one starting structure didn't settle, or moved atoms too far out for this cell, and is left out. Where Pt has a partly filled d or f shell, its levels are less sure, since its starting structures and spins come from semilocal functionals, and a hybrid too can misplace such a shell.", "The charge +3 is stable by only 0.01 eV, which is within this method's error, so it may not be stable at all. In such a compound of Pb and Ti, HSE06's gap may be too wide as well as too narrow, and the levels' depths err with it."], "on DD-RSH-CAM": ["Our DFT code then relaxed the perfect cell and six of the defect's structures in DD-RSH-CAM, on the same lattice. The perfect cell's atoms moved by up to 0.06 Å, which gained 0.17 eV, and the defect's structures were given the same moves beforehand. The valence-band top and the gap of 4.42 eV are DD-RSH-CAM's by our DFT code for the crystal's own cell, whose atoms were relaxed likewise, but on a k-mesh and with its symmetry kept. That widened the gap by 0.05 eV. DD-RSH-CAM's share of exact exchange falls from 100% at short range to 16% at long range, which is the inverse of the crystal's electronic permittivity, and is half way between at 0.3 Å. Where a band edge is made of d levels whose shell isn't full, DD-RSH-CAM's gap can be far too wide: by 1 to 3 eV in the monoxides from MnO to NiO (Liu et al., 2020, J. Phys.: Condens. Matter 32, 015502). In our tests it is 0.7 eV too wide in TiO₂, whose shell is empty, and in LiCoO₂, whose cobalt has no moment, it is 6.5 eV where HSE06 gives 4.2.", "At each structure's end our DFT code searched for a lower electronic state, with the net spin free. The atoms were held in that search, so it can miss a state that is lower only once they have moved. For the states that count it found none more than 0.03 eV lower.", "At a charge of +5 the defect was also relaxed from the structure and spin that it has in HSE06, which gave no clearly lower state that it holds tightly.", "With r²SCAN, VASP also relaxed the states that are stable or nearly so in a larger supercell, of 130 atoms whose images lie 12.8 Å apart, and corrected them likewise. That changed their energies by +0.21 eV at +5, +0.31 eV at +4, +0.20 eV at +3, +0.15 eV at +2 and +0.10 eV at +1. DD-RSH-CAM wasn't run in that cell, and its energies at those charges are given the same changes. A still larger cell might move a level by up to as much again, either way. Any other charge takes the change of the nearest one that was repeated without a trapped carrier. Where its own electron is spread and not trapped, that state takes the change of the one without it.", "As the Fermi level rises through the gap, the defect's charge goes from +5 to +4, then +3, then +2, then +1, then 0. (+5/+4) lies 0.21 eV above the valence-band top and 4.21 eV below the conduction-band bottom. (+4/+3) lies 1.26 eV above the valence-band top and 3.15 eV below the conduction-band bottom. (+3/+2) lies 1.48 eV above the valence-band top and 2.94 eV below the conduction-band bottom. (+2/+1) lies 3.22 eV above the valence-band top and 1.20 eV below the conduction-band bottom. (+1/0) isn't settled: at a charge of 0, a further electron may well be held like the one before it, but this method can't show by how much. It isn't known whether the defect can turn negative.", "Counting from the valence-band top, the study from r²SCAN's energies, in HSE06's gap of 3.9 eV, has (+5/+4) at 0.18 eV; (+4/+3) at 1.12 eV; (+3/+2) at 1.14 eV; (+2/+1) at 2.81 eV; (+1/0) not settled. That study's energy at a charge of +1 isn't plain r²SCAN's, whose self-interaction tends to spread a carrier. The trapped electron's energy is taken from its orbital, as calculated in the same structure without that carrier. Not all of that study's levels are settled.", "At a charge of +4, it has 4 O at 2.02 Å, and one Pb atom has moved 0.8 Å away from it. At a charge of +5, with one unpaired electron and 63% of the atoms' spin on one O, it has 4 O at 1.92 to 2.01 Å, and one Pb atom has moved 0.9 Å away from it. At a charge of +3, with one unpaired electron and 34% of the atoms' spin on one Pt, it has 4 O at 2.02 Å, and one Pb atom has moved 0.8 Å away from it. At a charge of +2, it has 4 O at 2.02 Å, and one Pb atom has moved 0.9 Å away from it. At a charge of +1, with one unpaired electron and 58% of the atoms' spin on one Pt, it has 4 O at 2.14 to 2.24 Å, and one Pb atom has moved 0.9 Å away from it.", "The defect's own relaxation in DD-RSH-CAM gained 0.40 eV at +5, 0.25 eV at +4, 0.16 eV at +3, 0.12 eV at +2 and 0.08 eV at +1. With self-interaction taken out, the study in r²SCAN traps an electron 1.07 eV from the conduction-band bottom, at a charge of +1. Methods can differ by half an eV or more on such a carrier, even on one structure.", "At a charge of +3 the defect can capture an electron from the conduction-band bottom, which frees 2.94 eV. The atoms then move, by 6.6 amu^½ Å in mass-weighted distance, and give 0.63 eV to phonons, so the emission peaks at 2.31 eV. Of that relaxation, 0.24 eV is the correction for the cell's size, mostly for the ions' polarisation beyond it. The motion and its forces are only those within the cell. By the forces that set off that motion, the phonons' mean energy is 48 meV. That makes the band 0.41 eV wide at half its height in the cold, and 0.48 eV at 300 K. The two states' parabolas cross 2.1 eV up, which is the classical barrier to capture without light. Any error in DD-RSH-CAM's gap passes into these energies. Stiff modes rule the phonons' mean energy, and far softer ones the atoms' motion, so that Huang–Rhys factor can't be trusted. This isn't the light of a transition within Pt's own d or f shells, which wasn't calculated. This hybrid's light, as it's calculated here, wasn't checked against measurement.", "At a charge of +4 and +2 at least one starting structure didn't settle, or moved atoms too far out for this cell, and is left out. Where Pt has a partly filled d or f shell, its levels are less sure, since its starting structures and spins come from semilocal functionals, and a hybrid too can misplace such a shell. That near the valence-band top, and at so high a charge, (+5/+4) may not lie in the gap at all, given the error of the correction for the cell's size. At a charge of +5 the correction for the cell's size is −0.1 eV. It takes the charge as a point, and hasn't been tested here at so high a charge, so what rests on that state is less sure than usual.", "The charge +3 is stable by only 0.11 eV, which is within this method's error, so it may not be stable at all.", "The search can miss holes that are trapped on separate anions, and the hybrid was given a further start for them only where its notes say so, on one choice of atoms. So a state with several holes may lie lower than any here, by some tenths of an eV or more, which would move or add levels on the valence band's side."]}, "run_times": ["HSE06 single point, with a search for lower states, in our DFT code, 2 runs (60 to 61 atoms): 232 to 248 s each on 8 vCPUs (AMD EPYC, Intel Xeon).", "HSE06 relaxation, with a search for lower states, in our DFT code, 7 runs (60 to 61 atoms): 218 to 1,677 s each on 8 vCPUs (AMD EPYC, Intel Xeon).", "HSE06 band edges of the host in our DFT code (10 atoms): 26 s on 16 vCPUs (AMD EPYC).", "HSE06 relaxation of the host's own cell in our DFT code (10 atoms): 149 s on 8 vCPUs (Intel Xeon).", "HSE06 band edges of the host in our DFT code (10 atoms): 80 s on 8 vCPUs (Intel Xeon).", "DD-RSH-CAM single point, with a search for lower states, in our DFT code, 2 runs (60 to 61 atoms): 436 to 562 s each on 8 vCPUs (AMD EPYC, Intel Xeon).", "DD-RSH-CAM relaxation, with a search for lower states, in our DFT code, 8 runs (60 to 61 atoms): 348 to 2,911 s each on 8 vCPUs (AMD EPYC, Intel Xeon).", "DD-RSH-CAM band edges of the host in our DFT code (10 atoms): 46 s on 16 vCPUs (AMD EPYC).", "DD-RSH-CAM relaxation of the host's own cell in our DFT code (10 atoms): 126 s on 8 vCPUs (AMD EPYC).", "DD-RSH-CAM band edges of the host in our DFT code (10 atoms): 94 s on 8 vCPUs (AMD EPYC).", "HSE06 single point of a reference in our DFT code (1 atoms): 17 s on 8 vCPUs (AMD EPYC).", "r²SCAN single point, with a search for lower states, in our DFT code, 6 runs (60 to 61 atoms): 49 to 304 s each on 8 vCPUs (Intel Xeon).", "r²SCAN single point of a reference in our DFT code (1 atoms): 3 s on 8 vCPUs (AMD EPYC).", "G₀W₀ of the host in our DFT code (10 atoms): 34 s on 16 vCPUs (Intel Xeon).", "G₀W₀ of a doped supercell in our DFT code, 2 runs (61 atoms): 67 to 127 s each on 16 vCPUs (AMD EPYC, Intel Xeon)."]}